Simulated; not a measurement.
{"step": "MoCl5* + SiH3* → MoCl4* + SiH3Cl*", "face": "Mo₅Si₃(110)", "about": "Part of a network of reactions for the thermal atomic layer deposition of Mo5Si3 on itself. The slab was cut from the crystal at rev-vdW-DF2's lattice (a = 9.661, c = 4.905 Å), and is 6.8 Å thick, with its lowest 39% of atoms held and Si outermost. In rev-vdW-DF2 it had the lowest surface energy of 18 endings of 3 low-index faces that aren't polar, each in its smallest cell, at chemical potentials midway between those of the film's equilibria with its two neighbouring solids. In rev-vdW-DF2's tests of this slab with Cl, CO and an adatom, a finer k-mesh than the energies' moved an energy of adsorption by up to 0.01 eV (0.7%), a wider cell (where the site was the same) by 0.010 eV (0.5%), and more held layers by 0.11 eV (5.8%), where the percentages are of those energies' mean size.", "method": "Plane-wave PAW DFT in our DFT code. rev-vdW-DF2 made the structures and vibrations, from starts that learned potentials proposed, and r²SCAN+rVV10, optB88-vdW and RPBE are single points on those structures. optB88-vdW is close kin to rev-vdW-DF2, so their agreement shows little, and RPBE has no dispersion, so it binds large fragments too weakly. A star marks what is adsorbed. Each fragment is alone in its cell on a clean face, where a film that grows is crowded and rough. Energies are electronic, with no zero-point energy unless they say so. The slab is Mo30Si24, with its lowest 21 atoms held, in a cell of 1.01 nm² by 22.5 Å, with a dipole correction. Its k-mesh is 2×2 shifted for structures and 3×3 for energies, which are extrapolated from a Gaussian smearing of 0.2 eV. Each energy had a search for lower electronic states. rev-vdW-DF2's also tested for a magnet, and the other methods have spin only where it found one. Wavenumbers are with the slab held still, so by the reduced mass the stretch of a bond to one of its atoms is too low, by up to about half where that atom is much the lighter. Reactants and products are each at their lowest found, and apart, from runs that aren't among those timed here. For a metal complex that any cycle doses, a whole silane, H2, O2, O3 and N2O, that is only among the forms in which it lands from the gas. Atoms count as bonded within 1.22 times the sum of their covalent radii plus 0.1 Å, and hollows of different stacking aren't told apart.", "search": "The learned potential PET-MAD began 36 scans and 80 guesses with the bonds half made, and refined the lowest. Another learned potential climbed from 32 copies of the lowest tops. DFT tried 1 of the lowest paths, and a lower one may exist. Moves between sites and conformers are taken to be faster than the step. One calculator jumped between all these structures, which is the likely cause of any warning on its trajectory's energy.", "known_errors": ["Against 15 barriers of small molecules on Ru, Rh, Ir and NiAl, derived from measurements (three are those of functionals that match molecular beams, one of them RPBE), the mean absolute error was 0.41 eV (46% of the mean size) in rev-vdW-DF2, 0.50 (55%) in r²SCAN+rVV10, 0.35 (39%) in optB88-vdW and 0.16 (18%) in RPBE. On average rev-vdW-DF2 put the 7 from the gas 0.56 eV (77%) too low, the 5 splittings on the surface 0.29 eV (31%) too low and the 3 recombinations 0.28 eV (22%) too high. In rev-vdW-DF2, 29 differences between them of over 0.2 eV (0.87 on average) were 58% off, and 86% had the right sign. So rev-vdW-DF2 missed our pass mark (0.2 eV and 25%, with differences under 50% off and 85% right in sign). RPBE met it. Trends between faces are barely tested. No measured case had a halogen, a precursor or a large ligand, or was on Mo or a silicide.", "In all 26 whole reactions that were checked against tabulated enthalpies (of metal halides, carbonyls and RuO₄), all four methods put the way from the gaseous precursor to the film too far uphill, by a mean 1.6 to 1.9 eV a molecule (47% to 57% of the mean size). Their spread doesn't show this error, and how it's shared among the steps is unknown.", "A random 162 steps were searched again on PET-MAD alone, about three times as hard and from another seed. In rev-vdW-DF2 its top was over 0.1 eV lower (about 14% of a typical barrier) in 24, and that much higher in 11. Only 10 of the lower ones were converged saddles that lead to the products, and those were at most 0.5 eV lower.", "As a test of the program alone, VASP made r²SCAN+rVV10 single points on the same structures for 1099 steps of smaller fragments without spin. Its barriers differed from our DFT code's by a mean 0.004 eV (0.6% of their mean size), and by at most 0.03."], "outcome": "On the lowest proposed path DFT couldn't converge this step's saddle, so the barrier is only an estimate, which may be too high or too low. The top is no stationary point: DFT relaxed it with its reacting coordinates held where PET-MAD's path was highest, and with springs on any other bond within the adsorbate that was about to part. Its distances from the slab were held too, as a first relaxation slid away from that point or was otherwise unsound. ", "reaction_energy_eV": {"rev-vdW-DF2": -0.26, "r²SCAN+rVV10": -0.31, "optB88-vdW": -0.22, "RPBE": -0.45, "range": "0.23 eV, 74% of their mean size (0.09 eV without RPBE)", "signs": "agree"}, "in_rev-vdW-DF2": {"apart": {"MoCl5*": "Mo to 3 Mo and 3 Si; Cl to 1 Si (×2); Cl to 2 Mo (×2)", "SiH3*": "Si to 2 Mo; H to 1 Mo", "MoCl4*": "Mo to 3 Mo and 3 Si; Cl to 1 Si; Cl to 2 Mo (×2)", "SiH3Cl*": "Si to 2 Mo; H to 1 Mo (×2)"}, "at_the_top": {"bonds_to_the_slab_Å": {"Mo1–Si(s)": [2.4, 2.47, 2.53], "Mo1–Mo(s)": [2.69, 3.07, 3.33], "Cl2–Si(s)": [2.27], "Cl3–Mo(s)": [2.43, 2.62], "Cl5–Mo(s)": [2.52], "Cl6–Si(s)": [2.17], "Si7–Si(s)": [2.56], "Si7–Mo(s)": [2.73], "H8–Si(s)": [1.7]}, "own_bonds_Å": {"Mo1–Cl2": 2.86, "Mo1–Cl4": 2.35, "Mo1–Cl5": 2.85, "Mo1–Cl6": 2.86, "Cl3–Si7": 2.44, "Si7–H8": 1.76, "Si7–H9": 1.5, "Si7–H10": 1.49}, "bader_charge_e": -2.27, "bader_charges_e": {"Mo1": 0.69, "Cl2": -0.62, "Cl3": -0.56, "Cl4": -0.55, "Cl5": -0.53, "Cl6": -0.65, "Si7": 1.74}, "work_function_eV": {"clean": 4.92, "with_it": 5.42}, "d_band_centre_of_the_bonded_atoms_when_clean_eV": -0.34, "largest_move_of_a_slab_atom_Å": 0.41, "wavenumbers_cm-1": "74i 49i 2 64 71 91 106 117 137 143 151 159 172 185 194 213 241 254 264 271 340 435 524 593 676 820 954 1202 2089 2156"}}, "notes": ["Past the top further bonds part, to give MoCl2* + SiH2Cl* + 2 Cl* + H*, so the path doesn't end at the equation's products, and any backward rate follows only from detailed balance."], "doubts": ["Some of these results are doubtful; see the notes after them."], "notes_on_the_results": {"doubts": ["MoCl4* is 0.79 eV higher in rev-vdW-DF2 in the lowest pose found with no bond past the usual limit."]}, "run_times": ["a search for a fragment's poses with the learned potential PET-MAD (60 atoms): 938 s on 16 vCPUs (Intel Xeon).", "a search for a step's saddles with the learned potential PET-MAD (64 atoms): 3,413 s on 16 vCPUs (Intel Xeon).", "rev-vdW-DF2 search for a saddle and its ends in our DFT code, with the learned potential PET-MAD choosing the steps (64 atoms): 3,208 s on 16 vCPUs (Intel Xeon).", "rev-vdW-DF2 relaxation of a slab in our DFT code (54 atoms): 20 s on 16 vCPUs (AMD EPYC).", "rev-vdW-DF2 single point on a slab in our DFT code, with a search for lower electronic states, 3 runs (54 to 64 atoms): 14 to 130 s each on 16 vCPUs (AMD EPYC, Intel Xeon).", "r²SCAN+rVV10 single point on a slab in our DFT code, with a search for lower electronic states, 2 runs (54 to 64 atoms): 105 to 121 s each on 16 vCPUs (AMD EPYC, Intel Xeon).", "optB88-vdW single point on a slab in our DFT code, with a search for lower electronic states, 2 runs (54 to 64 atoms): 19 to 32 s each on 16 vCPUs (AMD EPYC).", "RPBE single point on a slab in our DFT code, with a search for lower electronic states, 2 runs (54 to 64 atoms): 16 to 72 s each on 16 vCPUs (AMD EPYC, Intel Xeon).", "searches for saddles and their ends with a learned potential, and not DFT (64 atoms): 36 s on one shared H100.", "rev-vdW-DF2 relaxation of a held top in our DFT code, with the learned potential PET-MAD choosing the steps (64 atoms): 91 s on 16 vCPUs (AMD EPYC).", "rev-vdW-DF2 force constants of an adsorbate by finite differences in our DFT code, 2 runs (64 atoms): 352 to 646 s each on 16 vCPUs (AMD EPYC, Intel Xeon)."]}